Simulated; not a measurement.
{"guest": "Sn", "face": "hexagonal MoSi₂(10-11)", "about": "Sn in place of Si, from the face inwards. That bears on whether it gathers at the face of a growing film of MoSi2, or is buried in it. The face was cut from the crystal with a = 4.61, c = 6.60 Å, with Si outermost.", "method": "Plane-wave PAW DFT in VASP 6.6.1, with its usual datasets at 450 eV. rev-vdW-DF2 made the structures, from the proposals of the learned potential PET-MAD. RPBE, BEEF-vdW and r²SCAN+rVV10 are single points on those, with all lengths scaled to each one's own lattice. The face is an ideal one, in a small cell with no other defect, and energies are electronic unless they say otherwise. The slab is Mo18Si40, 10.2 Å thick with its lowest 18 atoms held, in a cell of 0.71 nm² by 23.8 Å. Its k-mesh is 3×3 for structures and 4×4 shifted for energies, which are extrapolated from a Gaussian smearing of 0.2 eV, and have a dipole correction. The slab's runs have no spin, and each state was tested for a magnet from one start in rev-vdW-DF2. Against rev-vdW-DF2's, lengths are +0.5% in RPBE, +0.0% in BEEF-vdW, -0.5% in r²SCAN+rVV10. The guest is counted from solid α-Sn, and the atom that it replaces from solid Si, which needn't be in equilibrium with this compound.", "search": "One Si atom was replaced in each of 4 of its planes. At each site, PET-MAD relaxed 32 starts up to 1.5 Å off the site, and DFT the lowest one or two that stayed within 2.4 Å of it and left the other atoms on theirs. Any structure in which whole planes of the film had slid was set aside, even if lower, since these values are for the unfaulted film. The guest may be lower between the atoms, on top of the face, or where a neighbour has filled the site, none of which is sought here, and nor is any barrier.", "known_errors": ["Our check against measurements, mostly quoted ones, had only lone atoms in pure metals, with no halogen and only two on a lattice site. It added the interstitials' zero-point energies. For the deepest H's energy against the enthalpy of solution in the bulk, in 14 cases (H), rev-vdW-DF2 was off by a mean 0.11 eV (24% of their mean size), and by 21% in the changes between them, which met our mark. The first figure is 42% in RPBE, 52% in BEEF-vdW and 23% in r²SCAN+rVV10. For the face's state against the deepest, beside the enthalpy of segregation, in 15 cases (C, S, Si and H), rev-vdW-DF2 was off by a mean 0.29 eV (23% of their mean size), and by 56% in the changes between them, which missed our mark. The first figure is 25% in RPBE, 25% in BEEF-vdW and 30% in r²SCAN+rVV10. Those on a lattice site were off by 0.70 eV (50%) and 0.75 eV (79%), against measurements that we had marked beforehand as weak.", "In random samples, the differences between a case's states and tops moved by a mean 0.01 eV (1% of their mean size) and at most 0.10 eV, in 174 cases, with two more k-points each way in rev-vdW-DF2. Lone atoms' formation energies then moved by a mean 0.01 eV (1% of their mean size) and at most 0.14 eV, in 171 cases. The Bader charges' grid wasn't tested.", "Our DFT code, a second code with its own datasets, differed on the energies between states and tops by a mean 0.02 eV (1% of their mean size) and at most 0.14 eV, in 122 cases, and in r²SCAN+rVV10 by a mean 0.02 eV (1% of their mean size) and at most 0.15 eV, in 122 cases. It didn't repeat the formation energies.", "On lattice sites, a larger slab moved those differences in rev-vdW-DF2 by a mean 0.11 eV (13% of their mean size) and at most 0.53 eV, in 18 cases, and the formation energies by a mean 0.09 eV (5% of their mean size) and at most 0.59 eV, in 20 cases.", "Between the atoms, a larger slab moved those differences in rev-vdW-DF2 by a mean 0.08 eV (4% of their mean size) and at most 0.37 eV, in 9 cases, and the formation energies by a mean 0.05 eV (4% of their mean size) and at most 0.20 eV, in 9 cases.", "With three times the starts, on the same potential, 1 of 119 states and 1 of 15 tops were new or over 0.05 eV lower."], "sites": [{"site_under_the_outermost_atoms_Å": 0.0, "the_guest_lies": "in the site", "formation_energy_eV": {"rev-vdW-DF2": -0.45, "RPBE": -0.36, "BEEF-vdW": -0.46, "r²SCAN+rVV10": -0.42, "range": "0.10 eV, 24% of their mean size", "signs": "agree"}, "energy_over_that_at_4.5_Å_eV": {"rev-vdW-DF2": -2.43, "RPBE": -2.52, "BEEF-vdW": -2.66, "r²SCAN+rVV10": -2.53, "range": "0.23 eV, 9% of their mean size", "signs": "agree"}, "in_rev-vdW-DF2": {"move_off_the_site_Å": 0.49, "height_over_the_clean_face's_outermost_atoms_Å": 0.48, "nearest_neighbours_Å": {"Si": [2.7, 2.97, 3.24], "Mo": [2.95, 2.97, 3.07]}, "bader_charge_e": 0.23, "largest_move_of_a_film_atom_Å": 0.16, "it_and_its_neighbours_Å": "Sn 0.00 0.00 0.48; Si -2.56 -0.69 -0.02; Mo 1.25 -2.06 -1.22; Si 1.26 0.39 -2.18; Mo -0.10 2.44 -1.22; Mo -1.20 -0.34 -2.33; Si 3.04 -0.35 -0.58"}}, {"site_under_the_outermost_atoms_Å": 0.6, "the_guest_lies": "in the site", "formation_energy_eV": {"rev-vdW-DF2": -0.13, "RPBE": -0.02, "BEEF-vdW": -0.09, "r²SCAN+rVV10": -0.07, "range": "0.11 eV, of values near zero", "signs": "too near zero to tell"}, "energy_over_that_at_4.5_Å_eV": {"rev-vdW-DF2": -2.1, "RPBE": -2.18, "BEEF-vdW": -2.29, "r²SCAN+rVV10": -2.18, "range": "0.19 eV, 9% of their mean size", "signs": "agree"}, "in_rev-vdW-DF2": {"move_off_the_site_Å": 0.6, "height_over_the_clean_face's_outermost_atoms_Å": 0.02, "nearest_neighbours_Å": {"Si": [2.74, 2.84, 3.04, 3.09], "Mo": [2.85, 2.95, 3.07]}, "bader_charge_e": 0.2, "largest_move_of_a_film_atom_Å": 0.12, "it_and_its_neighbours_Å": "Sn 0.00 0.00 0.02; Si 2.70 -0.47 -0.03; Si -1.68 0.61 -2.19; Mo -1.81 -1.82 -1.21; Mo 0.11 2.41 -1.68; Si 1.38 0.38 -2.67; Mo 1.45 -2.09 -1.69; Si -3.08 0.20 -0.02"}}, {"site_under_the_outermost_atoms_Å": 2.7, "the_guest_lies": "in the site", "formation_energy_eV": {"rev-vdW-DF2": 1.81, "RPBE": 1.98, "BEEF-vdW": 2.02, "r²SCAN+rVV10": 1.94, "range": "0.21 eV, 11% of their mean size", "signs": "agree"}, "energy_over_that_at_4.5_Å_eV": {"rev-vdW-DF2": -0.17, "RPBE": -0.18, "BEEF-vdW": -0.18, "r²SCAN+rVV10": -0.17, "range": "0.01 eV, 6% of their mean size", "signs": "agree"}, "in_rev-vdW-DF2": {"move_off_the_site_Å": 0.09, "height_over_the_clean_face's_outermost_atoms_Å": -2.65, "nearest_neighbours_Å": {"Mo": [2.63, 2.67, 2.73, 2.75, 2.89], "Si": [2.7, 2.76, 2.76, 2.8, 2.86, 3.03, 3.15, 3.18]}, "bader_charge_e": 0.14, "largest_move_of_a_film_atom_Å": 0.32, "it_and_its_neighbours_Å": "Sn 0.00 0.00 -2.65; Mo 2.55 -0.59 -2.35; Mo -1.39 2.01 -1.57; Si -1.85 -1.83 -3.35; Mo -1.80 0.63 -4.59; Mo -0.01 -2.54 -1.59; Si -1.51 -0.51 -0.39; Si 0.01 2.39 -4.04; Si 1.14 1.64 -0.69; Si 1.38 -2.10 -4.00; Mo 1.38 0.36 -5.16; Si 1.22 -0.75 0.02; Si -3.11 0.20 -2.19; Si 2.45 1.89 -3.39"}}, {"site_under_the_outermost_atoms_Å": 4.5, "the_guest_lies": "in the site", "formation_energy_eV": {"rev-vdW-DF2": 1.98, "RPBE": 2.16, "BEEF-vdW": 2.2, "r²SCAN+rVV10": 2.11, "range": "0.22 eV, 10% of their mean size", "signs": "agree"}, "in_rev-vdW-DF2": {"move_off_the_site_Å": 0.05, "height_over_the_clean_face's_outermost_atoms_Å": -4.48, "nearest_neighbours_Å": {"Mo": [2.65, 2.68, 2.7, 2.73, 2.76], "Si": [2.68, 2.71, 2.72, 2.77, 2.82, 3.11, 3.2, 3.21]}, "bader_charge_e": 0.15, "largest_move_of_a_film_atom_Å": 0.21, "it_and_its_neighbours_Å": "Sn 0.00 0.00 -4.48; Mo 2.53 0.78 -4.54; Si -1.18 -1.59 -6.29; Mo -2.55 0.52 -5.14; Mo -1.47 -0.42 -2.26; Si -0.09 -2.45 -3.33; Si 1.07 0.34 -2.01; Mo 1.35 -2.04 -5.68; Mo 0.00 2.49 -5.69; Si -1.44 2.08 -3.37; Si 1.37 0.48 -6.90; Si 2.39 -1.62 -3.32; Si -2.50 -1.93 -3.97; Si 1.08 2.79 -3.33"}}], "run_times": ["rev-vdW-DF2 single points on a crystal at several volumes in VASP, 3 runs (2 to 9 atoms): 395 to 502 s each on 16 vCPUs (AMD EPYC, Intel Xeon).", "RPBE single points on a crystal at several volumes in VASP, 3 runs (2 to 9 atoms): 23 to 166 s each on 16 vCPUs (AMD EPYC, Intel Xeon).", "BEEF-vdW single points on a crystal at several volumes in VASP, 3 runs (2 to 9 atoms): 395 to 733 s each on 16 vCPUs (AMD EPYC, Intel Xeon).", "r²SCAN+rVV10 single points on a crystal at several volumes in VASP, 3 runs (2 to 9 atoms): 303 to 584 s each on 16 vCPUs (AMD EPYC).", "a search with the learned potential PET-MAD, 5 runs (58 atoms): 49 to 59 s each on 16 vCPUs (AMD EPYC, Intel Xeon).", "rev-vdW-DF2 relaxation of a slab in VASP, with the learned potential PET-MAD choosing the steps, 6 runs (58 atoms): 441 to 707 s each on 16 vCPUs (AMD EPYC, Intel Xeon).", "rev-vdW-DF2 single point on a slab in VASP, with Bader's charges by critic2, 5 runs (58 atoms): 397 to 584 s each on 16 vCPUs (AMD EPYC, Intel Xeon).", "RPBE, BEEF-vdW and r²SCAN+rVV10 single points on a slab in VASP, 5 runs (58 atoms): 1,591 to 3,198 s each on 16 vCPUs (AMD EPYC, Intel Xeon).", "rev-vdW-DF2 test for spin in VASP, 5 runs (58 atoms): 719 to 1,044 s each on 16 vCPUs (AMD EPYC, Intel Xeon)."]}